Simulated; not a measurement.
{"formula": "Sr2Ag6In", "space_group": "P-3m1", "property": "relaxed structure and formation energy", "method": {"name": "r²SCAN", "program": "dft", "known_error": "On alloys and other crystals with few anions or none in our tests, it missed measured formation enthalpies by 0.05 eV per atom and volumes by 1.5% on average. Its competing phases and elements may have used any of our builds. Put on one zero, their energies agreed within 0.13 meV per atom in nine of ten, but about one magnetic run in fifty ended in another state."}, "notes": ["A learned potential took the relaxation's first steps, and DFT finished it. No distortion of lower symmetry was looked for, except any that an order of spins or orbitals brings, so the crystal may be unstable against one.", "The hull is built from a list of measured and predicted phases of these elements, in the same method. Most of those were relaxed by a learned potential and then loosely by DFT, which in a few left the potential's cell as it was.", "In our tests the cohesive energies of 22 transition metals missed by 0.4 eV per atom on average, and a compound carries its elements' errors in proportion.", "The states at the Fermi level are averaged over about 0.1 eV.", "The formation energy is relative to fcc Sr (ferromagnetic in r²SCAN, unlike the real metal; the moments lower that metal by about 8 meV per Sr atom), fcc Ag and tetragonal In.", "Our list of phases has no other structure of this formula, so none was compared."], "values": {"formation_energy_eV_per_atom": -0.236, "energy_above_hull_meV_per_atom": 37, "cohesive_energy_eV_per_atom": 2.81, "band_gap_eV": 0.0, "states_at_fermi_level_per_eV_per_atom": 0.42, "unenhanced_sommerfeld_coefficient_mJ_per_K2_per_mol_of_atoms": 1.0, "density_g_per_cm3": 7.46, "volume_Å3_per_atom": 23.17, "magnetic_order": "none", "dimensions_of_bonding": 3, "is_polar": false, "nearest_neighbours_Å": {"Ag–Ag": 2.82, "Ag–In": 2.87, "Sr–Ag": 3.3}, "neighbours": {"Sr": "12 Ag (6 at 3.30, 3 at 3.51 and 3 at 3.63 Å), 3 In at 3.69 Å and 3 Sr at 4.05 Å", "Ag": "6 Ag (2 at 2.82, 2 at 2.85 and 2 at 3.32 Å), 1 In at 2.87 Å and 4 Sr (2 at 3.30, 1 at 3.51 and 1 at 3.63 Å)", "In": "6 Ag at 2.87 Å and 6 Sr at 3.69 Å [icosahedron]"}, "lowest_mixture_of_other_formulas": [{"formula": "SrAg5", "space_group": "P6/mmm", "share_of_atoms": 0.667, "formation_energy_eV_per_atom": -0.181, "structure_is_from": "the Materials Project"}, {"formula": "SrAgIn", "space_group": "Imm2", "share_of_atoms": 0.333, "formation_energy_eV_per_atom": -0.459, "structure_is_from": "OQMD"}], "energy_above_that_mixture_meV_per_atom": 37}, "structure": {"cell": {"a": 6.162, "c": 6.342}, "sites": [["Sr", "2d", "1/3", "2/3", 0.1521], ["Ag", "6i", 0.1794, 0.8206, 0.6629], ["In", "1a", 0, 0, 0]], "relaxed_in": "r²SCAN", "before_relaxation": {"source": "a calculated one from the Alexandria database", "space_group": "P-3m1", "cell": {"a": 6.344, "c": 6.188}, "sites": [["Sr", "2d", "1/3", "2/3", 0.1556], ["Ag", "6i", 0.1818, 0.8182, 0.6653], ["In", "1a", 0, 0, 0]]}}, "notes_on_the_results": {"notes": ["The relaxed crystal is itself among the listed phases, one from Alexandria.", "No lower state came from starting with parallel spins."]}, "run_times": {"relaxation_and_ground_state": ["The learned potential PET-MAD, first guess at the structure, which DFT may not use (9 atoms): 14 s on 4 vCPUs (AMD EPYC).", "r²SCAN single point, 5 runs (9 atoms): from 9 s (180 k-points, light settings) to 20 s (486 k-points) on 4 vCPUs (AMD EPYC), summing to 65 s.", "r²SCAN relaxation (9 atoms, 180 k-points, 4 steps): 8 s on 16 vCPUs (AMD EPYC).", "r²SCAN single point with band energies (9 atoms, 288 k-points, bands at 143 k-points): 9 s on 16 vCPUs (AMD EPYC).", "Together these used 9.8 vCPU-minutes."]}}